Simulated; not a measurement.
{"formula": "Sr2Pt5Ag5", "space_group": "Pmmm", "property": "electric field gradients and quadrupole couplings", "method": {"name": "r²SCAN", "program": "dft", "known_error": "These runs use's own PAW data, which differ from the ground state's."}, "notes": ["The gradients are for atoms at rest. Vzz is the tensor's principal value of largest size. A coupling is the size of eQVzz/h, for the isotope's tabulated quadrupole moment Q (Stone, IAEA, INDC(NDS)-0833, 2021). A site's number counts its element's sites in the structure's order.", "Spin–orbit coupling is left out, which can move the gradients at and beside Pt. In our tests it moved some heavy elements' by next to nothing, and Bi's in Bi₂Se₃ by over half."], "caution": "Some of these results are doubtful; see the notes after them.", "structure": {"cell": {"a": 4.513, "b": 5.514, "c": 9.555}, "sites": [["Sr", "1a", 0, 0, 0], ["Sr", "1g", 0, 0.5, 0.5], ["Pt", "1d", 0.5, 0, 0.5], ["Pt", "4v", 0.5, 0.2523, 0.2556], ["Ag", "1f", 0.5, 0.5, 0], ["Ag", "2q", 0, 0, 0.3326], ["Ag", "2r", 0, 0.5, 0.1716]], "relaxed_in": "r²SCAN", "starting_structure": "a calculated one from the Alexandria database"}, "values": {"sites": {"Sr1": {"Vzz_1e21_V_per_m2": 2.91, "asymmetry": 0.81, "isotope": "87Sr", "quadrupole_coupling_size_MHz": 21.5, "highest_NQR_line_MHz": 3.38}, "Sr2": {"Vzz_1e21_V_per_m2": 1.85, "asymmetry": 0.32, "isotope": "87Sr", "quadrupole_coupling_size_MHz": 13.7, "highest_NQR_line_MHz": 2.26}, "Pt1": {"Vzz_1e21_V_per_m2": -17.1, "asymmetry": 0.99}, "Pt2": {"Vzz_1e21_V_per_m2": -19.0, "asymmetry": 0.92, "Vzz_axis": "at 32° to its shortest bond (to Pt)"}, "Ag1": {"Vzz_1e21_V_per_m2": -14.0, "asymmetry": 0.37}, "Ag2": {"Vzz_1e21_V_per_m2": -13.7, "asymmetry": 0.04}, "Ag3": {"Vzz_1e21_V_per_m2": -14.2, "asymmetry": 0.36}}}, "ground_state": {"method": "r²SCAN", "program": "dft", "energy_above_hull_meV_per_atom": 75, "magnetic_order": "none"}, "notes_on_the_results": {"notes": ["By Löwdin's projections in the DFT code, Pt1's d orbitals hold 9.12 electrons, and dxy + dx²−y² − (dxz + dyz)/2 − dz² is +0.22, with z along the axis of Vzz; Pt2's d orbitals hold 9.17 electrons, and dxy + dx²−y² − (dxz + dyz)/2 − dz² is +0.18, with z along the axis of Vzz. These counts move charge from anions to cations, so they compare only between sites with like neighbours, and to about 0.03 electron. A positive imbalance makes Vzz more positive, but uneven p orbitals, which aren't counted, often outweigh it.", "The gradient at Pt1 and Pt2 is what is left of large parts that cancel.", "At Sr1, Sr2, Ag1, Ag2 and Ag3, a coarser mesh of k-points may change the gradient by up to a quarter, or by 0.04 × 10²¹ V/m² where it is small.", "We haven't compared a gradient at Pt1 and Pt2 with measurement, so the known error doesn't cover it.", "Where the asymmetry is near 1, Vzz's sign and axis say little."]}, "run_times": {"this_property": ["r²SCAN single point with electric field gradients (12 atoms, 792 k-points): 99 s on 4 vCPUs (Intel Xeon).", "r²SCAN single point with electric field gradients on a coarser k-mesh as a check (12 atoms, 378 k-points): 1.7 min on 4 vCPUs (Intel Xeon).", "r²SCAN single point (12 atoms, 378 k-points): 20 s on 16 vCPUs (Intel Xeon).", "Together these used 19 vCPU-minutes."]}}